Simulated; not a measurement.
{"formula": "Sr2Cu2Al3", "space_group": "C2/m", "property": "orbital make-up of the electronic states", "method": {"name": "r²SCAN, with Löwdin's projections of the states", "program": "our DFT code", "known_error": "In our tests on 61 crystals, our DFT code and VASP agreed within 0.05 eV on a centre and 1 point on a share nine times in ten, but another choice of orbitals often changes a share by 10 to 60% of itself, and typically moves a centre by 0.1 eV, or by 0.3 for an early metal's d and 0.7 for a metal's p."}, "notes": ["Our DFT code projects the states on free atoms' orbitals, made orthogonal by Löwdin's method, and our own script averages over energy, so counts and shares are approximate.", "A shell's centre is the mean energy of the middle 80% of its filled states, over all its element's atoms, and its marks are the means around their 10% and 90% points. Its count includes its share of the bonds, so a formally empty shell has one too.", "Energies are from the Fermi level, and states are counted down to −12 eV, or −17 for Al 3p. A shell may have gaps between its marks, so its centre is a mean and needn't be a level. Weight in a distant band can pull a mark far out, and the centre too.", "Densities of states are of both spins, and are converged to about 5%, except beside narrow peaks and in dips. Those at the Fermi level are averaged over about 0.1 eV, so beside a steep edge they take in its tail.", "The rest of the states lies in shells that aren't named, such as most elements' outer s, or in no orbital, as between the atoms. Most metals' empty p shells aren't projected on, so their neighbours' counts and shares take in part of that weight.", "The empty d shell of Sr is projected on for the shares, and not for the counts.", "The d shell of Sr is wide enough to take in part of the neighbours' states, so its weight at the Fermi level can be too high."], "structure": {"cell": {"a": 11.487, "b": 4.192, "c": 7.596, "beta": 123.81}, "sites": [["Sr", "4i", 0.3674, 0, 0.2366], ["Cu", "4i", 0.3755, 0, 0.7989], ["Al", "2a", 0, 0, 0], ["Al", "4i", 0.1577, 0, 0.4301]], "relaxed_in": "r²SCAN", "starting_structure": "a calculated one from the Alexandria database"}, "values": {"filled_shells": {"Cu 3d": {"electrons_per_atom": 9.7, "centre_eV": -3.59, "lower_mark_eV": -4.3, "upper_mark_eV": -2.9}, "Al 3p": {"electrons_per_atom": 2.8, "centre_eV": -2.69, "lower_mark_eV": -6.2, "upper_mark_eV": -0.5}}, "states_at_the_fermi_level_per_eV_per_atom": 0.38, "mean_states_per_eV_per_atom_in_ranges_from_the_fermi_level": {"−1.5 to 0 eV": 0.43, "−0.3 to 0 eV": 0.37, "0 to 0.3 eV": 0.41, "0 to 1.5 eV": 0.49}, "shares_at_the_fermi_level_percent": {"Al 3p": 41, "Sr 4d": 37, "Cu 3d": 6, "the rest": 15}, "states_at_the_fermi_level_per_eV_per_atom_of_its_element": {"Sr 4d": 0.5, "Cu 3d": 0.085, "Al 3p": 0.36}}, "ground_state": {"method": "r²SCAN", "program": "our DFT code", "energy_above_hull_meV_per_atom": 40, "magnetic_order": "none"}, "notes_on_the_results": {"notes": ["Within 1.5 eV of the Fermi level the density of states, per eV and atom and averaged over about 0.1 eV, is highest (0.59) at −1.05 eV. Within 1.5 eV of the Fermi level it is lowest (0.36) at −1.30 eV."]}, "run_times": {"this_property": ["Our DFT code, r²SCAN single point with density of states, 2 runs (7 atoms, 10×10×10 k-mesh, 18×18×18 k-mesh for the density of states): 52 to 64 s each on 16 vCPUs (AMD EPYC).", "Of these, the runs added for the analysis of the shells (methods run: r²SCAN) used 17 vCPU-minutes.", "Of these, the runs added for the analysis of the Fermi level (methods run: r²SCAN) used 14 vCPU-minutes.", "A calculation may also rest on runs that weren't added for it."]}}